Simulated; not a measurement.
{"formula": "Pd2VAl", "space_group": "P4/mmm", "property": "magnetic ground state among collinear orders", "method": {"name": "r²SCAN", "program": "dft", "known_error": "On metals of V to Ni other than oxides and halides in our tests, it told rightly whether a magnet has a net moment or is an antiferromagnet in 82 of 96, made strong magnets' net moments 14% too large on average, and gave moments to 13 of 22 that have no magnetic order. Its competing phases and elements may have used any of our builds. Put on one zero, their energies agreed within 0.13 meV per atom in nine of ten, but about one magnetic run in fifty ended in another state."}, "notes": ["The moments are spins alone, and a site's is that within a sphere whose radius is about 0.4 of its atom's shortest bond.", "Plain r²SCAN's moments in the antiferromagnetic metals that we tested were about right where the measured ones are large, but 1 to 2 μB too high where those are about 2 μB or less. Plain r²SCAN also gives moments, small or large, to many metals that have no magnetic order."], "caution": "Some of these results are doubtful; see the notes after them.", "structure": {"cell": {"a": 2.831, "c": 7.206}, "sites": [["Pd", "2g", 0, 0, 0.273], ["V", "1c", 0.5, 0.5, 0], ["Al", "1d", 0.5, 0.5, 0.5]], "relaxed_in": "r²SCAN", "starting_structure": "a calculated one from the Alexandria database"}, "values": {"magnetic_order": "antiferromagnetic", "kind_of_order_is_decided_in_this_method": true, "net_moment_μB_per_formula_unit": 0.0, "site_moments_μB": {"V": [1.95, -1.95]}, "list_of_orders": [{"order": "spins opposed in half of the V–V pairs at 2.87 Å and all at 7.03 Å", "energy_meV_per_magnetic_atom": -130}, {"order": "the ground state's order (spins opposed in all of the V–V pairs at 2.87 Å and none at 7.03 Å)", "energy_meV_per_magnetic_atom": -129}, {"order": "spins opposed in all of the V–V pairs at 2.87 Å and half at 7.03 Å", "energy_meV_per_magnetic_atom": -127}, {"order": "spins opposed in half of the V–V pairs at 2.87 Å and half at 7.03 Å", "energy_meV_per_magnetic_atom": -124}, {"order": "parallel spins", "energy_meV_per_magnetic_atom": 0}]}, "ground_state": {"method": "r²SCAN", "program": "dft", "energy_above_hull_meV_per_atom": 43}, "notes_on_the_results": {"notes": ["By their coarse meshes of k-points, the list's energies can be several meV off.", "Spins are opposed in all of the V–V pairs at 2.83 Å and in none at 4.00 Å. The spins form alternating (110) layers, 2.0 Å apart.", "This is the lowest state found from 11 collinear starts. The list's distances and energies, per V, are from rougher runs with fewer k-points, on the structure relaxed from parallel spins. With the two compared states relaxed and with the full k-points, this state lies 160 meV per V below parallel spins. The order that is lowest in the list has no final run to set against this one, so the pattern of the opposed spins is in doubt. The list leaves out further states, from −115 up."]}}